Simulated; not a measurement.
{"formula": "C4H4BrN2NaO3", "space_group": "C2/c", "property": "band gap", "method": {"name": "HSE06, without phonons or spin–orbit coupling, but for the values that name the coupling", "program": "dft", "known_error": "In our tests on crystals other than halides to which it gave 4 to 6 eV, HSE06 missed 14 measured band gaps by 0.4 eV on average, nearly always too narrow, and 28 edges of absorption by as much, either way."}, "caution": "The crystal's structure or ground state is in some doubt; see the notes after the results.", "values": {"band_gap_eV": 4.47, "gap_type": "direct", "valence_top_at": "Γ", "conduction_bottom_at": "Γ", "least_direct_gap_eV": 4.47, "band_gap_with_spin_orbit_eV": 4.42}, "structure": {"cell": {"a": 14.031, "b": 7.128, "c": 13.854, "beta": 103.03}, "sites": [["Na", "4e", 0, 0.1212, 0.25], ["Na", "4e", 0, 0.6339, 0.25], ["C", "8f", 0.1132, 0.1022, 0.6157], ["C", "8f", 0.1657, 0.083, 0.4599], ["C", "8f", 0.2135, 0.0473, 0.6699], ["C", "8f", 0.2246, 0.4556, 0.8915], ["O", "8f", 0.0454, 0.1258, 0.6565], ["O", "8f", 0.1535, 0.3596, 0.8571], ["O", "8f", 0.1489, 0.1151, 0.3709], ["N", "8f", 0.101, 0.1347, 0.5164], ["N", "8f", 0.2505, 0.493, 0.9917], ["H", "8f", 0.0377, 0.2005, 0.4791], ["H", "8f", 0.2044, 0.4464, 0.0349], ["H", "8f", 0.2107, 0.0359, 0.2349], ["H", "8f", 0.2483, 0.3221, 0.3021], ["Br", "8f", 0.0847, 0.3701, 0.125]], "relaxed_in": "r²SCAN+rVV10", "starting_structure": "a measured one from the Crystallography Open Database"}, "ground_state": {"method": "r²SCAN+rVV10", "program": "dft", "energy_above_hull_meV_per_atom": 88, "band_gap_eV": 3.58, "magnetic_order": "none"}, "notes_on_the_results": {"notes": ["The gap with spin–orbit coupling is HSE06's, less the 0.05 eV that the coupling takes from the gap in r²SCAN on this structure.", "The remaining notes are on the crystal's structure and ground state.", "Its volume ends 5% smaller than in the measured structure from which it began."]}, "run_times": {"this_property": ["HSE06 single point with band energies (60 atoms, 15 k-points, bands at 5 k-points): 26 s on 32 vCPUs (AMD EPYC).", "r²SCAN single point, 2 runs (60 atoms): 8 s (16 k-points) and 14 s (72 k-points) on 16 vCPUs (AMD EPYC).", "r²SCAN single point with band energies, 2 runs (60 atoms, 16 k-points): 11 s (bands at 6 k-points) and 25 s (bands at 50 k-points) on 16 vCPUs (AMD EPYC).", "r²SCAN+SOC single point with band energies (60 atoms, 16 k-points, with a search for the band edges over many further k-points): 26 s on 16 vCPUs (AMD EPYC).", "Together these used 36 vCPU-minutes.", "Of these, the runs added for a study of the band edges with spin–orbit coupling (methods run: r²SCAN, r²SCAN+SOC) used 22 vCPU-minutes.", "A calculation may also rest on runs that weren't added for it."]}}